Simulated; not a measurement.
{"formula": "AuIrS2", "space_group": "P6_3/mmc", "property": "Bader charges", "method": {"name": "r²SCAN, with Bader's analysis of the density", "program": "our DFT code", "known_error": "In our tests on over 100 crystals, our DFT code's and VASP's mean charges of an element differed by 0.01 e in the median, and by about 0.3 e at most, in perchlorates, where our DFT code's match a calculation with all the electrons."}, "notes": ["A Bader charge is not an oxidation state: in a salt it's usually smaller, and in an alloy it also counts how the atoms share the space.", "Our own script averages the atoms' charges, and gives any maximum of the density on a bond between two like atoms of a non-metal or metalloid to those atoms.", "The values leave out spin–orbit coupling.", "The remaining notes are on the crystal's structure and ground state.", "The gap in r²SCAN is typically 20 to 30% too narrow, by our tests."], "structure": {"cell": {"a": 3.58, "c": 13.851}, "sites": [["Au", "2c", "1/3", "2/3", 0.25], ["Ir", "2a", 0, 0, 0], ["S", "4f", "1/3", "2/3", 0.0837]], "relaxed_in": "r²SCAN", "starting_structure": "a calculated one from the Alexandria database"}, "values": {"mean_charges_e": {"Au": 0.15, "Ir": 0.62, "S": -0.39}, "mean_basin_volumes_Å3": {"Au": 26.4, "Ir": 15.7, "S": 17.4}}, "ground_state": {"method": "r²SCAN", "program": "our DFT code", "energy_above_hull_meV_per_atom": 0, "magnetic_order": "none"}, "run_times": {"this_property": ["Our DFT code, r²SCAN single point with Bader charges (8 atoms, 363 k-points): 11 s on 4 vCPUs (AMD EPYC)."]}}